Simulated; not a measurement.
{"formula": "PrUO4", "space_group": "R-3m", "property": "effective masses", "method": {"name": "r²SCAN+U without spin–orbit coupling or phonons, as the bare bands' conductivity masses, averaged over each edge's carriers at 300 K", "program": "Our DFT code and BoltzTraP2 26.3.1"}, "notes": ["A carrier's mass is the harmonic mean over directions.", "The distance to the next band is the least at one k-point, among the states within 0.1 eV of the edge.", "The masses are averaged over magnetic domains.", "Real 4f levels, which are left out, can lie within the gap, and then take the place of a band edge.", "The moments are held in their order, which a real crystal may have lost at 300 K. Another order, even of nearly the same energy, can halve or double a heavy mass.", "Values are capped at 50 mₑ. A heavier mass is only rough, and the interpolation's noise can make it far too light.", "These masses can depend strongly on the U, and with the same U two codes differed by a quarter in one of our tests. Real carriers in such a crystal may hop as small polarons, which are left out.", "In reality an actinide's 5f bands are much changed by spin–orbit coupling and by correlation, which are left out, so the figures for any edge that is made of them are only a rough guide.", "The remaining notes are on the crystal's structure and ground state.", "Pr is calculated as trivalent, with its 4f electrons held in the core, so their moment and levels are left out. Its PAW file is pslibrary's, regenerated with an added f projector that was set by agreement with VASP.", "Pr's filled 4f level can really lie above the anions' bands, and narrow the gap greatly.", "The ground state's moments on uranium are the spins alone, without the orbital moments that spin–orbit coupling brings. The real moments on uranium, and their order, may be quite different, or they may vanish.", "An order of f orbitals can distort a crystal far more here than it really does.", "The ground state's band edges weren't searched for again with spin–orbit coupling, so its gap with that may be too wide. VASP's runs for spin–orbit coupling didn't start from the ground state's filling of the orbitals, and with a U they may have ended in others.", "In our tests on UO₂, CeO₂ and CeF₃, the gap in r²SCAN+U was about 1 to 3 eV too narrow (against the measured gaps in Chen and Kaltsoyannis, J. Phys. Chem. C 126, 11426, 2022; Lukens et al., Chemical Science, 2023; and Itoh et al., Journal of Luminescence, 2009).", "With spin–orbit coupling a gap in r²SCAN+U is usually too narrow, so it needn't be nearer the real one than the gap without.", "The ground state's values with spin–orbit coupling are our DFT code's without it, plus the changes that VASP finds in r²SCAN+U, since our DFT code can't add it with our PAW files that hold 4f electrons in the core.", "r²SCAN+U can choose the wrong magnetic order, or give one to a crystal that really has none."], "caution": "Some of these results are doubtful; see the notes after them.", "structure": {"cell": {"a": 3.938, "c": 18.55}, "sites": [["Pr", "3a", 0, 0, 0], ["U", "3b", 0, 0, 0.5], ["O", "6c", 0, 0, 0.1348], ["O", "6c", 0, 0, 0.385]], "relaxed_in": "r²SCAN+U (U = 1 eV on uranium)", "starting_structure": "a calculated one from the Alexandria database"}, "values": {"electron_mass_mₑ": 15, "electron_masses_by_direction_mₑ": {"in the ab plane": 11, "along c": "over 50"}, "electron_density_of_states_mass_mₑ": 14, "effective_density_of_conduction_states_at_300_K_per_cm3": 1.3e+21, "distance_to_the_next_conduction_band_of_its_spin_eV": 0.05, "hole_mass_mₑ": 4.6, "hole_masses_by_direction_mₑ": {"in the ab plane": 3.1, "along c": "over 50"}, "hole_density_of_states_mass_mₑ": 7.2, "effective_density_of_valence_states_at_300_K_per_cm3": 4.9e+20, "distance_to_the_next_valence_band_of_its_spin_eV": 1.52}, "ground_state": {"method": "r²SCAN+U", "program": "our DFT code", "energy_above_hull_meV_per_atom": 0, "magnetic_order_without_4f_moments": "antiferromagnetic"}, "notes_on_the_results": {"notes": ["Electrons: 10.8 mₑ in the ab plane and 89 along c, with a harmonic mean of 15.3. Their density-of-states mass, with all bands and valleys, is 14.2 mₑ. At the edge's own wavevector, the next band of its spin lies 0.20 eV higher. Among the states within 0.1 eV of the edge, that vertical distance falls to about 0.05 eV.", "Holes: 3.07 mₑ in the ab plane and 310 along c, with a harmonic mean of 4.57. Their density-of-states mass, with all bands and valleys, is 7.23 mₑ. At the edge's own wavevector, the next band of its spin lies 2.00 eV lower. Among the states within 0.1 eV of the edge, that vertical distance falls to about 1.52 eV.", "The gap of these bands, 1.45 eV, is well under HSE06's, 2.79, so their edges may be other states than the real ones, or have other shapes.", "The magnetic cell is twice as large as the crystal's primitive cell. That folds the bands, so the next band can be the same one, brought from another wavevector.", "The remaining notes are on the crystal's structure and ground state.", "Learned potentials relaxed some other structures of this formula and put them higher, and DFT didn't calculate them, so one may still be lower.", "An order of the f orbitals strains the crystal by up to 2.1% and shifts atoms by up to 0.03 Å, which is averaged out in the structure that is given."], "on_the_method": {"known_error": "We have no test on magnets or on bands as narrow as its electrons' and holes', whose masses depend strongly on the functional and the U, and whose real carriers often hop as small polarons."}}, "run_times": {"this_property": ["Our DFT code, r²SCAN+U single point with band energies, 4 runs (12 atoms, 256 k-points, spin-polarised): from 61 s (bands at 163 k-points) to 1.8 min (bands at 320 k-points) on 16 vCPUs (Intel Xeon), summing to 5.3 min.", "BoltzTraP2, band interpolation and Boltzmann transport (12 atoms, 10 bands, 428 irreducible k-points): 6 s on 4 vCPUs (Intel Xeon).", "Together these used 85 vCPU-minutes."]}}